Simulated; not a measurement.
{"formula": "TaNb2Se4", "space_group": "C2/m", "property": "Bader charges", "method": {"name": "r²SCAN, with Bader's analysis of the density", "program": "our DFT code", "known_error": "In our tests on over 100 crystals, our DFT code's and VASP's mean charges of an element differed by 0.01 e in the median, and by about 0.3 e at most, in perchlorates, where our DFT code's match a calculation with all the electrons."}, "notes": ["Sites are numbered by element in the order of the structure's list, and are given only where an element's atoms differ by 0.05 e or more.", "A Bader charge is not an oxidation state: in a salt it's usually smaller, and in an alloy it also counts how the atoms share the space.", "Our own script averages the atoms' charges, and gives any maximum of the density on a bond between two like atoms of a non-metal or metalloid to those atoms.", "Electrons between the atoms, as in an electride, count as an atom's unless the density has a maximum there.", "The values leave out spin–orbit coupling.", "The remaining notes are on the crystal's structure and ground state.", "The magnetic orders were compared without spin–orbit coupling, which is strong on Ta, and can change which is lowest."], "caution": "The crystal's structure or ground state is in some doubt; see the notes after the results.", "structure": {"cell": {"a": 14.095, "b": 3.442, "c": 6.396, "beta": 114.59}, "sites": [["Ta", "2a", 0, 0, 0], ["Nb", "4i", 0.2573, 0, 0.33], ["Se", "4i", 0.1017, 0, 0.4435], ["Se", "4i", 0.3635, 0, 0.0273]], "relaxed_in": "r²SCAN", "starting_structure": "a calculated one from the Alexandria database"}, "values": {"mean_charges_e": {"Ta": 1.54, "Nb": 1.18, "Se": -0.98}, "charges_of_unlike_sites_e": {"Se1": -0.9, "Se2": -1.05}, "mean_basin_volumes_Å3": {"Ta": 14.8, "Nb": 14.7, "Se": 24.2}}, "ground_state": {"method": "r²SCAN", "program": "our DFT code", "energy_above_hull_meV_per_atom": 79, "magnetic_order": "antiferromagnetic"}, "notes_on_the_results": {"notes": ["The remaining notes are on the crystal's structure and ground state.", "DFT often gives a metal weak moments that the real one lacks, so this one's may not be real."]}, "run_times": {"this_property": ["Our DFT code, r²SCAN single point with Bader charges (14 atoms, 384 k-points, spin-polarised): 2.7 min on 16 vCPUs (Intel Xeon)."]}}